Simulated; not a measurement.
{"formula": "BaAg2SnS4", "space_group": "I222", "property": "relaxed structure and ground state", "method": {"name": "r²SCAN+rVV10", "program": "dft", "spin_orbit_shift_from": {"band gap": "r²SCAN+rVV10+SOC", "formation energy": "r²SCAN+rVV10+SOC"}, "in_general": "The crystal is relaxed with density functional theory in a plane-wave PAW code, using r²SCAN+rVV10, with spin. That is r²SCAN, a meta-GGA functional, with the nonlocal rVV10 term for dispersion forces. DFT starts from a learned potential's guess (PET-MAD or PET-OMat) where that lies near the starting structure, and from the starting structure too where the guess goes far. A few collinear magnetic orders are tried wherever a moment survives, and the relaxation keeps the starting symmetry unless such an order lowers it. All this is at 0 K, for perfectly ordered crystals, without zero-point energy, spin–orbit coupling or a Hubbard U."}, "values": {"volume_Å3_per_atom": 24.72, "density_g_per_cm3": 5.04, "formation_energy_eV_per_atom": -0.932, "cohesive_energy_eV_per_atom": 3.97, "band_gap_eV": 0.72, "least_direct_gap_eV": 1.21, "formation_energy_with_spin_orbit_eV_per_atom": -0.93, "band_gap_with_spin_orbit_eV": 0.71, "magnetic_order": "none"}, "structure": {"cell": {"a": 6.854, "b": 7.139, "c": 8.085}, "sites": [["Ag", "4i", 0, 0, 0.312], ["Ba", "2b", 0.5, 0, 0], ["Sn", "2d", 0, 0.5, 0], ["S", "8k", 0.2027, 0.305, 0.1704]], "relaxed_in": "r²SCAN+rVV10", "starting_structure": "a measured one from the Crystallography Open Database", "before_relaxation": {"space_group": "I222", "cell": {"a": 6.854, "b": 7.127, "c": 8.117}, "sites": [["Ag", "4i", 0, 0, 0.2959], ["Ba", "2b", 0.5, 0, 0], ["Sn", "2d", 0, 0.5, 0], ["S", "8k", 0.2016, 0.3057, 0.1681]]}}, "measured": ["Measured at an unlisted temperature: a = 6.854 Å, b = 7.127 Å and c = 8.117 Å (Teske and Vetter, Zeitschrift für anorganische und allgemeine Chemie 427, 200, 1976; COD 1509717). The relaxed volume is 0.2% smaller. In the measured cell, the relaxed fractional coordinates put every atom within 0.14 Å of its measured place."], "notes_on_the_results": {"notes": ["Relaxed BaAg₂SnS₄: space group I222, 8 atoms in the primitive cell, 24.72 Å³ per atom, 5.04 g/cm³", "Neighbours: Ag has 4 S (2 at 2.47 and 2 at 2.82 Å, the nearest two 173° apart) and 1 Ag at 3.04 Å [AgS₄, with angles of 90, 93, 132 and 173°]. Ba has 8 S (4 at 3.28 and 4 at 3.31 Å) [BaS₈ triangular dodecahedron]. Sn has 4 S at 2.40 Å [SnS₄ tetrahedron]. S has 1 Sn at 2.40 Å, 2 Ag at 2.47 and 2.82 Å and 2 Ba at 3.28 and 3.31 Å. The shortest Ag–Sn distance is 3.75 Å and Ag–Ba 3.88 Å.", "DFT ends in this structure both from the starting structure and from a learned potential's guess.", "Formation energy: −0.932 eV per atom, from fcc Ag (space group Fm-3m), bcc Ba (space group Im-3m), grey Sn (space group Fd-3m) and orthorhombic S₈ (space group Fddd).", "Magnetism: no moments survive from a start with parallel spins.", "Band gap (r²SCAN+rVV10): 0.72 eV, indirect, from the zone-boundary point k = (0, 0, 1) to Γ. The least direct gap is 1.21 eV, at the zone-boundary point k = (0, 0, 1). Here k is in the reciprocal axes of the conventional cell.", "Band gap in r²SCAN+rVV10, with spin–orbit coupling: 0.71 eV, against 0.72 eV without it. With it the least direct gap is 1.21 eV.", "In r²SCAN+rVV10 the coupling raises the formation energy by 0.002 eV per atom, to −0.930."]}, "run_times": {"this_calculation": ["r²SCAN+rVV10 single point, 6 runs (8 atoms): from 6 s (4×4×4 k-mesh) to 14 s (4×4×4 k-mesh, spin-polarised) on 4 vCPUs, summing to 66 s.", "r²SCAN+rVV10 relaxation (8 atoms, 96 k-points, 7 steps): 21 s on 16 vCPUs (AMD EPYC).", "r²SCAN+rVV10 relaxation (8 atoms, 4×4×4 k-mesh, 4 steps): 12 s on 4 vCPUs (Intel Xeon).", "r²SCAN+rVV10 single point with band energies (8 atoms, 5×5×5 k-mesh, bands at 102 k-points): 9 s on 16 vCPUs (AMD EPYC).", "r²SCAN+rVV10 single point with band energies (8 atoms, 5×5×5 k-mesh, bands at 8 k-points): 8 s on 4 vCPUs (AMD EPYC).", "r²SCAN+rVV10+SOC single point with band energies (8 atoms, 4×4×4 k-mesh, bands at 10 k-points): 7 s on 16 vCPUs (AMD EPYC).", "Together these used 16 vCPU-minutes."]}}